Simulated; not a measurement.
{"formula": "TiCu2P2", "space_group": "P-3m1", "property": "phonon-limited electrical resistivity", "method": {"name": "Harmonic phonons and their coupling to the electrons by linear response in r²SCAN, without spin–orbit coupling, and then the Boltzmann equation, whose result our own script scales to the converged plasma energy", "program": "dft", "known_error": "In our tests it gave 0.35 to 1.6 times the measured resistivities of 37 compounds, and typically 0.85 times."}, "notes": ["The mesh of phonons stands for a supercell 11 Å wide. The electrons' smearing of 0.4 eV, with which the phonons were calculated, can hide a weak charge-density wave. For the sums over the Fermi surface, the phonons and their coupling were interpolated onto a much denser mesh.", "The resistivity that is given without an axis is the inverse of the conductivity's mean over directions, the mean free path is a mean too, and the plasma energy a root mean square.", "In our tests on 20 superconductors, λ in r²SCAN was typically 1.5 times the value inferred from experiment."], "caution": "Some of these results are doubtful; see the notes after them.", "structure": {"cell": {"a": 3.703, "c": 6}, "sites": [["Ti", "1a", 0, 0, 0], ["Cu", "2d", "1/3", "2/3", 0.3656], ["P", "2d", "1/3", "2/3", 0.7627]], "relaxed_in": "r²SCAN", "starting_structure": "a calculated one, made by putting other elements into a structure from the Materials Project or the Crystallography Open Database and relaxing it with the learned potential PET-OMat"}, "values": {"resistivity_300K_microohm_cm": 30, "resistivity_by_axis_300K_microohm_cm": {"a": 38, "c": 20}, "resistivity_rise_300K_percent_per_K": 0.39, "resistivity_77K_microohm_cm": 3.3, "resistivity_of_8nm_wire_along_best_of_three_axes_300K_microohm_cm": 49, "current_weighted_mean_free_path_300K_nm": 13, "drude_lifetime_300K_fs": 27, "electronic_thermal_conductivity_by_wiedemann_franz_300K_W_per_m_K": 25, "plasma_energy_eV": 2.5, "plasma_energy_by_axis_eV": {"a": 2.1, "c": 3.0}, "root_mean_square_fermi_speed_1e6_m_per_s": 0.44, "states_of_both_spins_at_fermi_level_per_eV_per_atom": 0.18, "electron_phonon_coupling_lambda": 0.13, "transport_electron_phonon_coupling": 0.17, "phonon_energy_below_which_half_of_the_transport_coupling_lies_meV": 21, "phonon_energy_below_which_half_of_the_resistivity_at_77K_lies_meV": 18}, "ground_state": {"method": "r²SCAN", "program": "dft", "energy_above_hull_meV_per_atom": 0, "magnetic_order": "none"}, "notes_on_the_results": {"notes": ["The ground state is a semimetal, whose bands overlap by under 0.5 eV, so the values depend strongly on where the functional puts the bands' edges. Two such crystals that we compared with measurements got only about a third of their measured resistivities.", "In μΩ cm, the resistivity is 1207 times the transport coupling, λ_tr, over the square of the plasma energy in eV, times 0.91 for how fully 300 K excites the phonons, and times 0.98 for the rest: the current favours the states that scatter least, and the bands change within kT of the Fermi level. The rise with temperature and the value at 77 K are by Ziman's formula, which at 77 K lay 10 to 80% above the full Boltzmann equation in our tests.", "The wire is a square one along c, the best of three directions at right angles, whose walls scatter every electron diffusely. Wires in other directions may differ: in our two tests on cubic metals, they gave up to 7% more in NiAl, and about twice as much in ReO₃.", "The mean free path isn't scaled to the converged plasma energy, and its convergence with the mesh for the Fermi surface wasn't checked. With an eighth of the points on the mesh for the Fermi surface, the resistivity comes out within 1%, and changes by up to 2% along single directions, and the wire's differs by under 1%. The full mesh's density of states is within 3% of the converged one. The phonons' own mesh wasn't refined. At q = (0.5, 0, 0) and q = (0.5, 0, 0.5) in the reciprocal axes of the cell that is given, where a distortion would double the primitive cell, the phonons are merely interpolated, so an instability there could be missed."]}, "run_times": {"this_property": ["r²SCAN single point, 2 runs (5 atoms): 5 s (144 k-points) and 12 s (1,352 k-points) on 4 vCPUs (Intel Xeon).", "r²SCAN relaxation (5 atoms, 600 k-points, 3 steps): 10 s on 4 vCPUs (Intel Xeon).", "r²SCAN DFPT electron–phonon coupling with its ground state, Boltzmann resistivity and Eliashberg equations (5 atoms, 486 k-points, 18-point q-mesh, 9,216-point fine k- and q-mesh): 19 min on 16 vCPUs (Intel Xeon).", "Together these used 5.2 vCPU-hours."]}}